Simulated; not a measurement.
{"formula": "SnV2O7", "space_group": "Pa-3", "property": "band gap under pressure", "method": {"name": "r²SCAN, from cells of slightly less and more volume with the shape and atoms relaxed, at 0 K", "program": "dft", "known_error": "In our tests of r²SCAN on nine mostly stiff crystals without moments, the gap's dE/d ln V was on average 1.0 eV from the measured one and its dE/dP 7 meV per GPa, though a soft crystal's error per GPa can be many times that."}, "notes": ["The slopes leave out spin–orbit coupling, which can change them.", "The remaining notes are on the crystal's structure and ground state.", "In our tests on thirteen oxides of pentavalent V, the gap in r²SCAN was from 13% narrower than the measured one to 30% wider, and more often wider."], "caution": "Some of these results are doubtful; see the notes after them.", "structure": {"cell": {"a": 8.77}, "sites": [["Sn", "4a", 0, 0, 0], ["V", "8c", 0.3839, 0.3839, 0.3839], ["O", "4b", 0.5, 0.5, 0.5], ["O", "24d", 0.0616, 0.7011, 0.4033]], "relaxed_in": "r²SCAN", "starting_structure": "a calculated one from the Materials Project"}, "values": {"gap_slope_with_pressure_meV_per_GPa": null, "gap_slope_with_log_volume_eV": null, "least_direct_gap_slope_with_log_volume_eV": null, "hydrostatic_bulk_modulus_GPa": 67.1}, "ground_state": {"method": "r²SCAN", "program": "dft", "energy_above_hull_meV_per_atom": 0, "band_gap_eV": 3.17, "band_gap_with_spin_orbit_eV": 3.16, "magnetic_order": "none"}, "notes_on_the_results": {"notes": ["With 2% less and more volume (steps of 0.02 in ln V), and the shape and atoms relaxed, the pressure changes by +1.23 and −1.46 GPa, which is a bulk modulus of 67.1 GPa.", "The r²SCAN gap changes by +14 meV when squeezed and by −24 meV when stretched. Those make no single slope. The squeezed side alone gives a dE/d ln V of −0.68 eV and the stretched side −1.22, and neither counts as a result.", "The least direct gap changes by +14 meV when squeezed and by −24 meV when stretched. Those make no single slope. The squeezed side alone gives a dE/d ln V of −0.68 eV and the stretched side −1.22, and neither counts as a result."]}, "run_times": {"this_property": ["r²SCAN relaxation in a fixed cell, 3 runs (40 atoms, 54 k-points): from 13 s (2 steps) to 24 s (5 steps) on 16 vCPUs (AMD EPYC), summing to 61 s.", "r²SCAN single point with band energies, 3 runs (40 atoms, 3×3×3 k-mesh, bands at 6 k-points): 7 to 8 s each on 16 vCPUs (AMD EPYC), summing to 22 s.", "Together these used 22 vCPU-minutes."]}}